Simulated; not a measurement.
{"formula": "AgCu2PSe4", "space_group": "I-42m", "property": "infrared spectrum", "method": {"name": "r²SCAN, from the harmonic vibrations at Γ and the Born charges", "program": "dft", "known_error": "In our tests of r²SCAN on 200 measured infrared and Raman lines of 41 crystals, half of the frequencies were within 1.6% and nine in ten within 7%, soft ones worst, but no intensity was compared with a measurement."}, "notes": ["By symmetry, the optical modes are 2A1 + 2B1, seen in Raman spectra alone; 4B2 + 6E, seen in both Raman and infrared spectra; and A2, seen in neither.", "The lines are at their harmonic, transverse frequencies. Stability away from Γ wasn't calculated. Only some are described one by one, mostly the strongest. Intensities are areas, averaged over directions and for a mole of the formula as it's written. A relative one has the largest as 100. Brackets give the direction of the field that is absorbed. Only the main shares of the kinetic energy are given. A line with no motion named may still stretch bonds.", "The remaining notes are on the crystal's structure and ground state.", "r²SCAN puts Cu's and Ag's filled d levels too high, so such a compound's gap is typically 0.6 to 1.1 eV too narrow, and can close."], "caution": "Some of these results are doubtful; see the notes after them.", "structure": {"cell": {"a": 5.789, "c": 10.385}, "sites": [["Ag", "2a", 0, 0, 0], ["Cu", "4d", 0, 0.5, 0.25], ["P", "2b", 0, 0, 0.5], ["Se", "8i", 0.2215, 0.2215, 0.3693]], "relaxed_in": "r²SCAN", "starting_structure": "a calculated one from the Alexandria database"}, "values": {"infrared_active_lines": 10, "strongest_line_cm-1": null}, "ground_state": {"method": "r²SCAN", "program": "dft", "energy_above_hull_meV_per_atom": 0, "magnetic_order": "none"}, "notes_on_the_results": {"notes": ["The response to a field didn't converge with the k-points. The DFT code puts the error of ε∞ at 1.8. So the spectrum's numbers are only as calculated, and none but the number of lines counts as a value.", "Of the other modes, the infrared spectrum allows those at 66, 173 and 173 cm⁻¹, and forbids those at 64, 164, 171, 201 and 203 cm⁻¹.", "The Born charges, as means over directions and each element's atoms, are 1.18 for Ag, 0.97 for Cu, 2.33 for P and −1.36 for Se.", "The highest longitudinal wave lies at 374 cm⁻¹."]}, "run_times": {"this_property": ["r²SCAN DFPT Γ-point phonons, permittivity and Born charges with their ground state (8 atoms, 245 k-points, 576-point k-mesh for the field's response in a reduced basis): 8.0 min on 16 vCPUs (AMD EPYC).", "r²SCAN DFPT permittivity and Born charges with their ground state (8 atoms, 800 k-points, 1,920-point k-mesh for the field's response in a reduced basis): 14 min on 32 vCPUs (Intel Xeon).", "Together these used 9.7 vCPU-hours."]}}